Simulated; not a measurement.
{"material": "amorphous Sb₂₆Te₅₈Se₁₆", "family": "selector and phase-change alloys", "design": {"base": "Te", "second": "Se", "second_percent": 16, "third": "Sb", "third_percent": 26, "fourth": null, "fourth_percent": 0}, "nominal_atomic_percent": {"Sb": 26.0, "Se": 16.0, "Te": 58.0}, "method": "One cell of this glass, which learned potentials quenched from the melt and DFT then relaxed. One cell's values scatter about the glass's. The melts were cooled under a load, which was chosen to bring six trial glasses near their measured densities. So fast a quench leaves more disorder than a real glass has, and the composition may really crystallise or unmix. The cells were relaxed in r²SCAN+rVV10 at one k-point, without spin, first by VASP and then more tightly by our DFT code, which moved this cell's atoms by up to 0.91 Å. The density, the neighbours, the spectrum and HSE06's levels are our DFT code's, of the cells as it left them. The moduli, the formation energy and any dielectric constant are VASP's, of the cells as VASP had left them. A cell counts as relaxed if no force is over 0.15 eV/Å. A learned potential proposes how the ions follow a strain or a field, and directions in which it slides are pinned. That can leave one cell's modulus a fifth too high. The moduli are Voigt's averages, an upper bound. Neighbours are counted within 0.4 Å of the sum of their covalent radii but not across four-membered rings, and their means are over the atoms. The mean bond length averages each kind of bond's median. The formation energy is from the elements' crystals and molecules, whose runs had their own cutoff and k-meshes, with no correction. The electrons' responses are plain r²SCAN's. The spectrum is our DFT code's, of independent electrons on a 2×2×2 mesh, with the empty bands raised by HSE06's shift. Tauc's line is fitted where α is 100,000 to 400,000 per cm. The index is at 1550 nm, from that spectrum alone. The index leaves out the defects' absorption, below the Tauc gap or under 0.25 eV in r²SCAN. From that cut up to the foot of the range of Tauc's fit, or to 0.2 eV above the cut if that is higher, ε₂ is capped by a curve of Tauc's form, (1 − cut/E)², which is scaled to meet the spectrum there, so that ε₂ falls to zero with no step. That shape is a choice. The cut, and the share of ε₂ that the cap keeps, are the whole glass's. A nearly gapless cell's index can be a fifth from the others'. In plain r²SCAN this cell's gap is 0.45 eV at Γ, but 0.32 eV on the spectrum's mesh, so a gap at Γ overstates its band gap.", "check_against_measurements": {"summary": "Against measurements on chalcogenide films and glasses, this method's mean error, and its root-mean-square error in a change, were: density 3% low and 4% (32 cases, and 1 with no value); Young's modulus 14% low and 20% (32 cases); index 7% high and 11% (18 cases); dielectric constant κ 4% high and 24% (8 cases, and 2 with no value); Tauc gap 22% low and 29% (27 cases). Over amorphous materials of all sorts, they were 1% high and 2% for 50 bond lengths, and 1% high and 13% for 53 coordination numbers. Between like materials the Tauc gap did no better than predicting no change. There were too few cases to judge dielectric constant κ. No formation energy or thermal conductivity was compared. The check didn't have the cap on the spectrum, or our DFT code's relaxation, spectra and levels, so the errors with those are untested.", "properties": {"density": {"bar": "met", "least_change_taken_as_resolved": "10%"}, "Young's modulus": {"bar": "missed, with an error in a change of 20%, against a bar of 13% and 44% for predicting no change", "least_change_taken_as_resolved": "22%"}, "refractive index": {"bar": "missed, with an error in a change of 11%, against a bar of 3.5% and 22% for predicting no change", "least_change_taken_as_resolved": "13%"}, "mean bond length": {"bar": "missed, with an error in a change of 2.7% among films, against a bar of 2% and 22% for predicting no change", "least_change_taken_as_resolved": "4%"}, "mean coordination number": {"bar": "missed, with an error in a change of 13% (15% among films), against a bar of 10% and 69% for predicting no change", "least_change_taken_as_resolved": "17%"}}, "failed": {"Tauc gap, between like materials": "an error in a change of 29%, against a bar of 9% and 24% for predicting no change"}}, "atoms_in_the_cell": {"Sb": 26, "Se": 16, "Te": 58}, "density_g_per_cm3": 5.762, "youngs_modulus_gpa": null, "mean_coordination": 2.48, "mean_bond_length_angstrom": 2.816, "formation_energy_ev_per_atom": -0.018, "refractive_index": 4.754, "tauc_gap_ev": 0.653, "bulk_modulus_gpa": null, "shear_modulus_gpa": null, "hse06_gap_between_levels_at_gamma_ev": 0.645, "failures": ["It gave no response to a field. The electrons didn't reach self-consistency."], "structure_from_the_learned_potential": {"cubic_cell_side_angstrom": 14.88, "positions_angstrom": {"Sb": [[1.256, 9.75, 13.181], [12.916, 6.426, 11.982], [7.441, 6.536, 12.049], [9.681, 3.947, 14.738], [0.675, 3.681, 5.448], [14.859, 8.131, 2.799], [3.128, 12.97, 14.288], [11.741, 1.704, 6.737], [13.177, 2.012, 2.562], [8.754, 9.995, 8.613], [8.086, 3.016, 5.363], [2.924, 6.827, 0.306], [6.184, 11.997, 6.245], [3.074, 10.927, 3.148], [11.894, 5.334, 4.162], [5.099, 4.753, 3.452], [2.938, 2.918, 0.65], [2.809, 6.357, 9.045], [7.47, 9.846, 14.532], [6.611, 7.953, 5.617], [14.571, 3.472, 9.595], [12.895, 12.666, 4.851], [8.361, 0.053, 8.484], [7.087, 2.461, 11.727], [6.29, 13.229, 11.783], [4.897, 1.145, 6.555]], "Se": [[6.95, 11.835, 8.821], [6.952, 2.958, 2.948], [7.351, 0.346, 5.572], [5.951, 0.955, 8.988], [9.545, 2.427, 8.229], [0.408, 10.731, 3.105], [0.293, 6.027, 9.576], [14.279, 4.658, 3.143], [0.049, 8.045, 14.767], [8.913, 6.011, 4.862], [1.289, 4.851, 0.224], [9.198, 4.271, 12.175], [12.405, 4.027, 11.123], [8.845, 7.5, 14.345], [10.859, 3.006, 3.59], [5.006, 5.124, 0.723]], "Te": [[8.527, 10.056, 5.712], [14.541, 13.736, 8.275], [8.06, 10.674, 11.822], [7.7, 6.165, 2.614], [12.616, 0.551, 9.251], [7.641, 5.642, 9.186], [2.002, 2.077, 7.705], [13.04, 11.275, 7.648], [11.985, 7.836, 9.471], [10.388, 7.9, 12.047], [2.96, 2.699, 3.522], [5.703, 4.077, 6.469], [14.419, 1.0, 4.91], [1.771, 9.496, 9.031], [3.903, 13.369, 7.677], [13.464, 13.473, 12.702], [9.611, 14.493, 3.331], [6.243, 12.03, 3.058], [6.103, 7.923, 8.483], [9.544, 11.37, 0.916], [1.564, 2.924, 11.79], [2.74, 7.579, 3.144], [10.397, 13.555, 5.886], [10.988, 1.5, 14.478], [0.892, 10.066, 6.407], [10.742, 12.12, 9.039], [5.44, 8.946, 11.935], [0.157, 12.255, 14.601], [8.824, 14.752, 11.374], [11.375, 6.966, 1.8], [2.948, 7.456, 12.081], [11.848, 11.181, 12.351], [10.299, 5.866, 8.275], [2.055, 12.814, 5.759], [12.352, 5.12, 14.865], [14.061, 2.329, 13.3], [3.646, 3.588, 9.565], [6.205, 12.809, 14.614], [11.889, 10.201, 0.067], [3.506, 10.294, 0.335], [2.499, 13.691, 2.352], [4.549, 0.786, 12.619], [12.99, 4.301, 7.069], [5.155, 4.719, 12.131], [14.538, 7.442, 5.927], [4.487, 9.732, 6.334], [3.315, 11.981, 11.492], [2.561, 6.229, 6.188], [11.867, 8.633, 5.877], [11.808, 10.282, 3.677], [12.106, 13.963, 2.192], [14.338, 9.88, 10.696], [0.629, 1.067, 0.45], [5.012, 14.53, 3.241], [6.874, 2.14, 14.559], [6.488, 8.682, 2.572], [8.565, 14.821, 0.041], [2.349, 14.694, 11.147]]}}, "structure_relaxed_by_dft": {"cubic_cell_side_angstrom": 15.051, "positions_angstrom": {"Sb": [[1.082, 10.103, 13.52], [14.051, 5.682, 12.252], [7.976, 6.62, 12.192], [9.835, 3.934, 14.952], [0.327, 3.793, 5.444], [14.928, 8.226, 3.058], [3.622, 13.114, 14.519], [11.642, 1.77, 6.713], [13.1, 2.065, 2.286], [8.905, 10.483, 8.65], [8.204, 2.834, 5.399], [2.549, 6.96, 0.243], [6.15, 12.264, 6.125], [3.129, 10.528, 3.098], [11.85, 5.484, 4.12], [5.24, 4.564, 3.489], [3.098, 3.103, 0.679], [2.578, 6.38, 9.344], [7.703, 9.754, 14.54], [6.886, 8.342, 5.571], [14.693, 3.272, 9.512], [13.164, 12.795, 4.924], [8.435, 0.033, 8.556], [7.165, 2.754, 11.933], [6.18, 13.831, 11.614], [4.979, 0.888, 6.66]], "Se": [[6.894, 12.033, 8.871], [7.074, 2.727, 3.011], [7.584, 0.254, 5.69], [5.974, 0.774, 9.093], [9.691, 2.4, 8.477], [0.528, 10.771, 3.12], [15.019, 5.987, 9.659], [14.388, 4.893, 3.289], [0.131, 8.098, 0.071], [8.884, 5.916, 4.873], [1.187, 4.782, 0.191], [9.435, 4.216, 12.314], [12.744, 3.678, 11.171], [8.656, 7.304, 14.634], [10.863, 3.236, 3.283], [4.958, 5.011, 0.858]], "Te": [[8.599, 10.651, 5.661], [14.809, 13.925, 8.537], [8.767, 10.509, 11.986], [7.811, 6.067, 2.603], [12.759, 0.618, 9.133], [7.7, 5.815, 9.044], [2.339, 1.875, 7.678], [13.297, 11.523, 7.739], [11.901, 8.284, 9.645], [11.726, 7.294, 12.189], [2.92, 2.737, 3.477], [5.703, 3.641, 6.554], [14.29, 1.215, 4.781], [1.745, 9.429, 9.632], [3.078, 12.656, 7.531], [14.095, 13.598, 12.536], [9.81, 14.607, 3.476], [6.437, 12.358, 3.069], [6.181, 8.154, 9.02], [9.58, 11.311, 0.998], [1.556, 2.908, 11.807], [2.626, 7.508, 3.154], [10.705, 13.703, 5.982], [11.092, 1.467, 14.592], [1.013, 10.334, 6.867], [10.88, 12.472, 9.221], [6.156, 9.128, 11.662], [0.033, 12.897, 14.871], [8.731, 15.046, 11.51], [11.616, 7.094, 1.726], [2.696, 8.162, 12.206], [11.755, 11.554, 12.429], [10.278, 6.418, 8.203], [1.616, 14.129, 5.721], [12.471, 5.078, 0.046], [14.363, 1.994, 13.661], [3.481, 3.534, 9.631], [6.449, 12.86, 14.32], [11.869, 10.336, 14.908], [3.605, 10.334, 0.256], [2.461, 13.622, 3.032], [4.484, 0.839, 12.815], [12.997, 4.345, 7.098], [5.529, 5.169, 12.339], [14.777, 7.813, 6.162], [4.604, 9.889, 6.221], [3.07, 12.181, 11.887], [2.525, 6.451, 6.562], [11.987, 8.851, 5.961], [12.071, 10.457, 3.723], [12.27, 14.264, 2.204], [14.344, 10.167, 10.943], [0.607, 0.843, 0.709], [5.008, 14.713, 2.969], [6.955, 2.142, 14.745], [6.515, 8.598, 2.797], [8.644, 15.047, 0.082], [2.158, 14.935, 11.471]]}}, "structure_as_vasp_had_left_it": {"cubic_cell_side_angstrom": 15.044, "positions_angstrom": {"Sb": [[1.092, 10.162, 13.466], [13.976, 5.67, 12.343], [7.94, 6.601, 12.175], [9.815, 3.837, 14.944], [0.484, 3.761, 5.415], [14.945, 8.201, 2.836], [3.595, 13.14, 14.483], [11.763, 1.74, 6.574], [13.174, 2.056, 2.402], [8.859, 10.385, 8.639], [8.15, 2.943, 5.451], [2.667, 6.934, 0.192], [6.215, 12.178, 6.131], [3.13, 10.559, 3.081], [11.887, 5.492, 4.142], [5.196, 4.648, 3.537], [3.112, 3.082, 0.693], [2.556, 6.437, 9.331], [7.654, 9.737, 14.504], [6.702, 8.245, 5.57], [14.687, 3.285, 9.558], [13.051, 12.797, 4.859], [8.456, 0.135, 8.469], [7.155, 2.732, 11.943], [6.149, 13.89, 11.49], [4.889, 1.002, 6.7]], "Se": [[6.844, 11.958, 8.869], [7.069, 2.847, 3.042], [7.512, 0.341, 5.669], [6.057, 1.014, 9.077], [9.812, 2.419, 8.409], [0.503, 10.752, 3.037], [15.013, 5.985, 9.693], [14.407, 4.817, 3.268], [0.175, 8.069, 0.001], [8.925, 6.047, 4.886], [1.231, 4.793, 0.196], [9.43, 4.182, 12.326], [12.713, 3.666, 11.211], [8.597, 7.285, 14.626], [10.902, 3.181, 3.48], [4.964, 5.032, 0.837]], "Te": [[8.618, 10.394, 5.671], [14.716, 13.708, 8.589], [8.777, 10.473, 11.974], [7.779, 6.094, 2.64], [12.767, 0.57, 9.055], [7.782, 5.758, 9.027], [2.285, 1.995, 7.769], [13.074, 11.423, 7.726], [11.897, 8.263, 9.681], [11.672, 7.325, 12.243], [2.962, 2.703, 3.501], [5.673, 3.877, 6.565], [14.42, 1.118, 4.82], [1.679, 9.521, 9.545], [3.738, 13.261, 7.681], [14.03, 13.705, 12.632], [9.719, 14.672, 3.448], [6.437, 12.247, 3.023], [6.238, 8.073, 8.961], [9.52, 11.31, 1.005], [1.576, 2.971, 11.866], [2.642, 7.483, 3.085], [10.599, 13.715, 5.935], [11.071, 1.368, 14.597], [0.794, 10.281, 6.736], [10.765, 12.464, 9.205], [6.144, 9.067, 11.662], [15.005, 12.805, 14.902], [8.726, 0.015, 11.463], [11.627, 7.013, 1.678], [2.708, 8.221, 12.11], [11.695, 11.605, 12.412], [10.421, 6.313, 8.26], [1.669, 13.759, 5.935], [12.498, 4.929, 0.069], [14.364, 1.965, 13.708], [3.516, 3.616, 9.704], [6.409, 12.833, 14.185], [11.841, 10.398, 14.9], [3.622, 10.361, 0.242], [2.461, 13.57, 3.107], [4.482, 0.867, 12.793], [13.117, 4.302, 7.075], [5.484, 5.144, 12.312], [14.82, 7.786, 6.101], [4.51, 9.917, 6.247], [3.018, 12.216, 11.841], [2.551, 6.407, 6.52], [11.996, 8.768, 5.898], [11.997, 10.423, 3.681], [12.236, 14.241, 2.237], [14.321, 10.24, 10.986], [0.643, 0.911, 0.807], [5.018, 14.623, 3.002], [6.942, 2.093, 14.765], [6.46, 8.64, 2.774], [8.594, 14.936, 0.039], [2.124, 15.001, 11.471]]}}, "notes_on_the_results": {"why_null": "Values of youngs_modulus_gpa, bulk_modulus_gpa and shear_modulus_gpa that aren't known to be sound are left out."}, "run_times": ["melt and quench on a learned NEP in LAMMPS, and an anneal on PET-MAD-S 1.6, 6 runs (100 atoms): 865 to 1,418 s each on 4 vCPUs (AMD EPYC).", "r²SCAN+rVV10 relaxation in our DFT code, 6 runs (100 atoms): 87 to 469 s each on 8 vCPUs (AMD EPYC, Intel Xeon).", "r²SCAN optical spectrum and HSE06 levels in our DFT code, 6 runs (100 atoms): 137 to 217 s each on 16 vCPUs (AMD EPYC)."]}